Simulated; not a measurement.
{"formula": "La2YCu", "space_group": "P4mm", "property": "Bader charges", "method": {"name": "r²SCAN, with Bader's analysis of the density", "program": "our DFT code", "known_error": "In our tests on over 100 crystals, our DFT code's and VASP's mean charges of an element differed by 0.01 e in the median, and by about 0.3 e at most, in perchlorates, where our DFT code's match a calculation with all the electrons."}, "notes": ["Sites are numbered by element in the order of the structure's list, and are given only where an element's atoms differ by 0.05 e or more.", "A Bader charge is not an oxidation state: in a salt it's usually smaller, and in an alloy it also counts how the atoms share the space.", "Our own script averages the atoms' charges, and gives any maximum of the density on a bond between two like atoms of a non-metal or metalloid to those atoms."], "caution": "Some of these results are doubtful; see the notes after them.", "structure": {"cell": {"a": 3.627, "c": 8.912}, "sites": [["La", "1a", 0, 0, 0], ["La", "1b", 0.5, 0.5, 0.312], ["Y", "1a", 0, 0, 0.6104], ["Cu", "1b", 0.5, 0.5, 0.782]], "relaxed_in": "r²SCAN", "starting_structure": "a calculated one from the Alexandria database"}, "values": {"mean_charges_e": null}, "ground_state": {"method": "r²SCAN", "program": "our DFT code", "energy_above_hull_meV_per_atom": 55, "magnetic_order": "antiferromagnetic"}, "notes_on_the_results": {"notes": ["A run for this analysis departs from the ground state's: a moment differs by 0.27 μB. So one of the two isn't converged, or they are in different states. For that reason its figures, which follow, don't count as the crystal's values.", "Bader charges, in e, as each element's mean: La +0.25, Y +1.05 and Cu −1.55.", "Where an element's atoms differ, their charges by site are: La1 +0.66 and La2 −0.16.", "The atoms' regions have mean volumes, in Å³, of: La 33.8, Y 22.3 and Cu 27.4.", "The remaining notes are on the crystal's structure and ground state.", "Only some starts reach its moments, and DFT often gives such a metal moments that the real one lacks, so this one's may not be real.", "Against the structure on which the magnetic orders were first compared, the lowest one's relaxation strains the crystal by up to 2.6% and shifts atoms by up to 0.08 Å."]}, "run_times": {"this_property": ["Our DFT code, r²SCAN single point with Bader charges, 2 runs (8 atoms, 1,024 k-points, spin-polarised): 3.1 to 4.1 min each on 16 vCPUs (AMD EPYC)."]}}